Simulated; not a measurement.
{"formula": "Sc3Pt2Sn3", "space_group": "P-62m", "property": "Bader charges", "method": {"name": "r²SCAN, with Bader's analysis of the density", "program": "our DFT code", "known_error": "In our tests on over 100 crystals, our DFT code's and VASP's mean charges of an element differed by 0.01 e in the median, and by about 0.3 e at most, in perchlorates, where our DFT code's match a calculation with all the electrons."}, "notes": ["A Bader charge is not an oxidation state: in a salt it's usually smaller, and in an alloy it also counts how the atoms share the space.", "Our own script averages the atoms' charges, and gives any maximum of the density on a bond between two like atoms of a non-metal or metalloid to those atoms.", "Electrons between the atoms, as in an electride, count as an atom's unless the density has a maximum there.", "The values leave out spin–orbit coupling."], "values": {"mean_charges_e": {"Sc": 1.59, "Pt": -1.76, "Sn": -0.42}, "mean_basin_volumes_Å3": {"Sc": 11.0, "Pt": 25.8, "Sn": 26.1}}, "structure": {"cell": {"a": 7.47, "c": 3.374}, "sites": [["Sc", "3f", 0.4018, 0, 0], ["Pt", "2d", "1/3", "2/3", 0.5], ["Sn", "3g", 0.751, 0, 0.5]], "relaxed_in": "r²SCAN", "starting_structure": "a calculated one from the Alexandria database"}, "ground_state": {"method": "r²SCAN", "program": "our DFT code", "energy_above_hull_meV_per_atom": 49, "magnetic_order": "none"}, "run_times": {"this_property": ["Our DFT code, r²SCAN single point with Bader charges (8 atoms, 735 k-points): 25 s on 4 vCPUs (AMD EPYC)."]}}